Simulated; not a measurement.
{"formula": "TlRuCl6", "space_group": "C2/c", "property": "orbital make-up of the electronic states", "method": {"name": "r²SCAN+rVV10, with Löwdin's projections of the states", "program": "our DFT code", "known_error": "In our tests on 61 crystals, our DFT code and VASP agreed within 0.05 eV on a centre and 1 point on a share nine times in ten, but another choice of orbitals often changes a share by 10 to 60% of itself, and typically moves a centre by 0.1 eV, or by 0.3 for an early metal's d and 0.7 for a metal's p."}, "notes": ["Our DFT code projects the states on free atoms' orbitals, made orthogonal by Löwdin's method, and our own script averages over energy, so counts and shares are approximate.", "A shell's centre is the mean energy of the middle 80% of its filled states, over all its element's atoms, and its marks are the means around their 10% and 90% points. Its count includes its share of the bonds, so a formally empty shell has one too.", "Energies are from the valence-band top, and states are counted down to −12 eV, or −17 for Tl 6s, Tl 6p and Cl 3p. A shell may have gaps between its marks, so its centre is a mean and needn't be a level. Weight in a distant band can pull a mark far out, and the centre too.", "The shares of the highest filled and the lowest empty state are means over any states that are degenerate with them. Those within 0.3 eV can differ, since a flatter band nearby can outweigh that state.", "The rest of the states lies in shells that aren't named, such as most elements' outer s, or in no orbital, as between the atoms. Most metals' empty p shells aren't projected on, so their neighbours' counts and shares take in part of that weight.", "These states are calculated without spin–orbit coupling, which would split Tl 6p.", "The remaining notes are on the crystal's structure and ground state.", "Without a U, the gap in r²SCAN+rVV10 of a compound with moments on an open d shell can be several times too narrow.", "The magnetic orders were compared without spin–orbit coupling, which is strong on Ru, and can change which is lowest.", "r²SCAN+rVV10 can choose the wrong magnetic order, or give one to a crystal that really has none."], "caution": "The crystal's structure or ground state is in some doubt; see the notes after the results.", "structure": {"cell": {"a": 9.68, "b": 8.105, "c": 10.51, "beta": 93.48}, "sites": [["Tl", "4e", 0, 0.5132, 0.25], ["Ru", "4c", 0.25, 0.25, 0], ["Cl", "8f", 0.0332, 0.1748, 0.9207], ["Cl", "8f", 0.1862, 0.2082, 0.2065], ["Cl", "8f", 0.1827, 0.4766, 0.5067]], "relaxed_in": "r²SCAN+rVV10", "starting_structure": "a calculated one from the Alexandria database"}, "values": {"filled_shells": {"Tl 6s": {"electrons_per_atom": 1.8, "centre_eV": -3.25, "lower_mark_eV": -5.6, "upper_mark_eV": -0.4}, "Tl 6p": {"electrons_per_atom": 0.9, "centre_eV": null, "lower_mark_eV": null, "upper_mark_eV": -1.5}, "Ru 4d": {"electrons_per_atom": 6.1, "centre_eV": -4.05, "lower_mark_eV": -5.3, "upper_mark_eV": -1.1}, "Cl 3p": {"electrons_per_atom": 5.3, "centre_eV": -2.55, "lower_mark_eV": -4.9, "upper_mark_eV": -1.0}}, "shares_within_0.3_eV_of_the_valence_band_top_percent": {"Cl 3p": 57, "Tl 6s": 30, "Ru 4d": 11, "Tl 6p": 1, "the rest": 1}, "shares_within_0.3_eV_of_the_conduction_band_bottom_percent": {"Ru 4d": 57, "Cl 3p": 37, "Tl 6s": 3, "Tl 6p": 1, "the rest": 1}, "shares_of_the_highest_filled_state_percent": {"Cl 3p": 57, "Tl 6s": 33, "Ru 4d": 9, "Tl 6p": 1, "the rest": 1}, "shares_of_the_lowest_empty_state_percent": {"Ru 4d": 61, "Cl 3p": 32, "Tl 6p": 3, "Tl 6s": 3, "the rest": 1}}, "ground_state": {"method": "r²SCAN+rVV10", "program": "our DFT code", "energy_above_hull_meV_per_atom": 22, "magnetic_order": "antiferromagnetic"}, "notes_on_the_results": {"notes": ["Part of Tl 6p lies far down, among the s bands, which pull its lower mark down to −15.3 eV, and can pull its centre too, which comes out at −6.34 eV, so neither is given as a value.", "The remaining notes are on the crystal's structure and ground state.", "The ground state's band edges weren't searched for again with spin–orbit coupling, so its gap with that may be too wide."]}, "run_times": {"this_property": ["Our DFT code, r²SCAN+rVV10 single point with density of states (32 atoms, 36 k-points, 252-point k-mesh for the density of states, spin-polarised): 2.7 min on 16 vCPUs (Intel Xeon)."]}}